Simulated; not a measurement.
{"formula": "NiNF", "space_group": "P-3m1", "property": "electronic permittivity and Born charges", "method": {"name": "HSE06 perturbation theory, with the ions held, on the structure from r²SCAN+rVV10, in its magnetic order", "program": "dft", "known_error": "In our tests of HSE06 on 15 magnetic insulators, beside four in which it gave no value or didn't finish, the electronic permittivity was typically 6% from the measured one, and no crystal's mean error was much over 10%, except in two compounds of Eu, whose values were 20 and 51% too high, but no tested crystal was made of layers or chains."}, "notes": ["The indices and the reflectance, at normal incidence, hold well below the gap and above the vibrations, and the polarisability is by Clausius and Mossotti's relation. A single permittivity is a mean over directions, and the single index and the reflectance follow from the mean electronic permittivity. The principal indices are listed lowest first, and the birefringence is their spread.", "Tensors have x along a and y in the plane of a and b, and a Born tensor is that of the atom at its site's listed position, with a row for each direction of the field.", "The structure's stability wasn't tested in HSE06.", "The remaining notes are on the crystal's structure and ground state.", "Without a U, the gap in r²SCAN+rVV10 of a compound with moments on an open d shell can be several times too narrow.", "r²SCAN+rVV10 can choose the wrong magnetic order, or give one to a crystal that really has none."], "caution": "Some of these results are doubtful; see the notes after them.", "structure": {"cell": {"a": 2.982, "c": 7.611}, "sites": [["Ni", "2d", "1/3", "2/3", 0.2142], ["N", "2c", 0, 0, 0.082], ["F", "2d", "1/3", "2/3", 0.6471]], "relaxed_in": "r²SCAN+rVV10", "starting_structure": "a calculated one from the Alexandria database"}, "values": {"electronic_permittivity": 4.51, "refractive_index": 2.12, "principal_refractive_indices": [1.858, 2.245, 2.245], "birefringence": 0.386, "reflectance_below_the_gap": 0.129, "electronic_polarisability_Å3_per_formula_unit": 3.77, "electronic_permittivity_tensor": [[5.04, 0, 0], [0, 5.04, 0], [0, 0, 3.45]], "born_charges_e": [{"site": "Ni", "mean": 1.84, "tensor": [[2.02, 0, 0], [0, 2.02, 0], [0, 0, 1.46]]}, {"site": "N", "mean": -0.58, "tensor": [[-0.72, 0, 0], [0, -0.72, 0], [0, 0, -0.28]]}, {"site": "F", "mean": -1.26, "tensor": [[-1.3, 0, 0], [0, -1.3, 0], [0, 0, -1.18]]}]}, "ground_state": {"method": "r²SCAN+rVV10", "program": "dft", "energy_above_hull_meV_per_atom": 152, "magnetic_order": "ferromagnetic", "kind_of_order_is_decided_in_this_method": false}, "notes_on_the_results": {"notes": ["Where the gap without exact exchange is narrow or closed, as it is here, HSE06's electronic permittivity can be far off.", "The remaining notes are on the crystal's structure and ground state.", "The magnetic order is undecided, since the lowest states are too close to rank with confidence.", "The gap depends on the order: in r²SCAN+rVV10 and on the same k-points, another state, with opposed spins and no net moment, has a gap that is 0.08 eV wider."]}, "run_times": {"this_property": ["HSE06 single point (6 atoms, 144 k-points, spin-polarised): 17 s on 16 vCPUs (Intel Xeon).", "HSE06 DFPT permittivity and Born charges with their ground state (6 atoms, 144 k-points, further k-points of its own for the field's response, spin-polarised): 2.2 min on 16 vCPUs (Intel Xeon).", "Together these used 39 vCPU-minutes."]}}